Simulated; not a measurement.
{"formula": "Co5Al", "space_group": "P-62m", "property": "magnetic moments under pressure", "method": {"name": "r²SCAN, from cells of slightly less and more volume with the shape and atoms relaxed, at 0 K", "program": "dft", "known_error": "In our tests of r²SCAN on three strongly magnetic metals, the net moment's fall with pressure was within 12% of the measured one in two of them, but three times too small in YFe₂, and in 29 crystals whose d ln m/d ln V was 1 or more, another meta-GGA found no magnetic order in half, and typically differed by a factor of two in the rest."}, "notes": ["The remaining notes are on the crystal's structure and ground state.", "r²SCAN puts the magnetic metals Cr, Fe and Co too low in energy beside many of their compounds, so one that has been made can seem unstable, most of all where that element is among its competing phases.", "r²SCAN can give a metal moments that are too large, or that the real one lacks, and can choose the wrong order."], "structure": {"cell": {"a": 4.324, "c": 4.108}, "sites": [["Co", "2c", "1/3", "2/3", 0], ["Co", "3g", 0.3337, 0, 0.5], ["Al", "1a", 0, 0, 0]], "relaxed_in": "r²SCAN", "starting_structure": "a calculated one from the Alexandria database"}, "values": {"log_moment_slope_with_log_volume": 0.66, "hydrostatic_bulk_modulus_GPa": 199}, "ground_state": {"method": "r²SCAN", "program": "dft", "energy_above_hull_meV_per_atom": 104, "magnetic_order": "ferromagnetic"}, "notes_on_the_results": {"notes": ["With 2% less and more volume (steps of 0.02 in ln V), and the shape and atoms relaxed, in the same magnetic order, the pressure changes by +4.18 and −3.78 GPa, which is a bulk modulus of 199 GPa. Each 1% of volume changes a by 0.33% and c by 0.34%.", "The integral of the spin density's size, which is 1.65 μB per atom, changes by −1.30% when squeezed and by +1.34% when stretched, so d ln m/d ln V is 0.66. The net moment changes by −0.094 and +0.103 μB per formula unit."]}, "run_times": {"this_property": ["r²SCAN relaxation in a fixed cell, 5 runs (6 atoms, 12×12×12 k-mesh, spin-polarised): from 13 s (1 step) to 21 s (3 steps) on 16 vCPUs (AMD EPYC), summing to 84 s."]}}